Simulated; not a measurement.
{"formula": "Sr2Pd5Cu2Sb", "space_group": "P4/mbm", "property": "optical response and colour of a metal", "method": {"name": "r²SCAN", "program": "dft", "known_error": "In our tests on 21 metals, its reflectance near 633 nm missed the measured one by 4 percentage points in the median, but by 19 to 28 in copper, TiN and AuAl₂, and in an earlier test by 38 in VN."}, "notes": ["The spectrum is that of independent particles, without local fields or spin–orbit coupling. The free electrons' damping isn't calculated, but taken as 0.1 eV. The transitions between bands are smeared by 0.1 eV, and their lifetimes, which would smooth peaks and dips, are left out.", "A reflectance is a flat surface's at normal incidence, and the colour is that of its mirror reflection in daylight. They and ε are means over polarisations. The film is free-standing and has that mean ε, and the sunlight is AM1.5G. The sphere is far smaller than the wavelength, and a value for a range is a mean over photon energy.", "r²SCAN puts the filled d bands of Cu too high, so any transitions from them begin too low, in a true metal by some tenths of an eV.", "The lowest plasmon is taken as the first energy at which ε₁ rises through zero with an ε₂ under 2, or under 5 if that zero is sharp. The strongest peak of energy loss can lie far higher. Over 8 eV ε₁ often grazes zero, so the plasmon can be many eV wide, and another zero could have counted. Its energy hasn't been tested against measurement."], "values": {"unscreened_plasma_energy_of_free_electrons_eV": 2.75, "least_unscreened_plasma_energy_over_polarisations_eV": 2.39, "polarisation_of_plasmon_and_onset": "along c", "lowest_plasmon_eV": 9.69, "interband_onset_eV": null, "reflectance_percent": {"450 nm": 51, "550 nm": 55, "633 nm": 56, "650 nm": 56}, "permittivity_at_633_nm": {"ε1": 0.8, "ε2": 24}, "interband_ε2": {"0.5 eV": 34, "0.75 eV": 20, "1 eV": 18, "1.25 eV": 26, "1.5 eV": 27, "2 eV": 24, "3 eV": 13, "5 eV": 6.1}, "colour_CIELAB": {"L*": 79, "a*": 0, "b*": 3, "C*": 3}, "sunlight_absorbed_by_an_opaque_piece_percent": 46, "daylight_through_a_10_nm_film_percent": 22, "width_of_hyperbolic_range_eV": 0.0, "absorption_of_a_small_sphere_in_water_um2_per_um3": {"400 to 700 nm": 15, "700 to 1350 nm": 3.8}, "mean_interband_ε2_from_800_to_2500_nm": 24}, "structure": {"cell": {"a": 9.825, "c": 3.793}, "sites": [["Sr", "4g", 0.1749, 0.6749, 0], ["Pd", "2c", 0, 0.5, 0.5], ["Pd", "8j", 0.0641, 0.2102, 0.5], ["Cu", "4g", 0.3763, 0.8763, 0], ["Sb", "2a", 0, 0, 0]], "relaxed_in": "r²SCAN", "starting_structure": "a calculated one from the Alexandria database"}, "ground_state": {"method": "r²SCAN", "program": "dft", "energy_above_hull_meV_per_atom": 47, "magnetic_order": "none"}, "notes_on_the_results": {"notes": ["The free electrons' plasma energy is 2.75 eV (2.4 across c and 3.4 along c). The plasmon is given for light polarised along c, where the crystal conducts best. That polarisation's ε₁ first rises through zero at 0.74 eV, but with an ε₂ of 20 that is too damped to count as a plasmon. The lowest zero that is sharp, or has little loss, is the plasmon at 9.69 eV.", "Up to 8 eV, the mean ε₂ of the transitions between bands has a local peak of 28 at 1.6 eV. For light polarised along c, the ε₂ of the transitions between bands is already over 1 at 0.3 eV, the lowest energy that is looked at, so no onset is given. A clear window, in which it stays under 1 just above the plasmon, is looked for only where the plasmon lies under 5 eV.", "At 633 nm, by axis, ε is 3.3 + 23i across c and −4.1 + 27i along c. Depending on the polarisation, it reflects 54% across c and 61% along c, a contrast of 8 points by the unrounded values.", "The absorption of a small sphere of it in water has no strong, clear peak between 0.5 and 5 eV, but rises to 80 μm² per μm³ by 5 eV. The sphere's plasmon needs ε₁ near −3.5 and a small ε₂.", "From 1.68 eV to 2.91 eV, ε₁ is negative for one polarisation and positive for another, and that is the widest of several such stretches. But to count as hyperbolic it has to be larger in size than ε₂ in both, and no such range is 0.05 eV wide. Within that stretch it comes nearest at 1.84 eV, where ε is 5.7 + 25i across c and −5.3 + 29i along c."]}, "run_times": {"this_property": ["r²SCAN single point with independent-particle optics (20 atoms, 192 k-points, 96-point k-mesh for the optics, 342 bands, k·p interpolation between the k-points): 9.0 min on 4 vCPUs (Intel Xeon)."]}}